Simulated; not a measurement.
{"formula": "InAlSb2", "space_group": "R3m", "property": "electronic permittivity and Born charges", "method": {"name": "HSE06 perturbation theory, with the ions held, on the structure from r²SCAN+rVV10", "program": "dft", "known_error": "In our tests of HSE06 on 19 crystals without moments, the electronic permittivity was typically 2% from the measured one, and at worst 35% too low."}, "notes": ["Those differ slightly, which adds to the error of any difference between the runs, and can by itself fail a check.", "The indices and the reflectance, at normal incidence, hold well below the gap and above the vibrations, and the polarisability is by Clausius and Mossotti's relation. A single permittivity is a mean over directions, and the single index and the reflectance follow from the mean electronic permittivity. The principal indices are listed lowest first, and the birefringence is their spread.", "Tensors have x along a and y in the plane of a and b, and a Born tensor is that of the atom at its site's listed position, with a row for each direction of the field. An element's sites are numbered in the structure's order.", "The structure's stability wasn't tested in HSE06.", "The values leave out spin–orbit coupling.", "The remaining notes are on the crystal's structure and ground state.", "Without spin–orbit coupling, a narrow gap in r²SCAN+rVV10 of a compound of Sb, Te, Hg or Tl can be too wide as well as too narrow.", "With spin–orbit coupling a gap in r²SCAN+rVV10 is usually too narrow, so it needn't be nearer the real one than the gap without."], "caution": "Some of these results are doubtful; see the notes after them.", "values": {"electronic_permittivity": 11.4, "refractive_index": 3.38, "principal_refractive_indices": [3.377, 3.377, 3.394], "birefringence": 0.016, "reflectance_below_the_gap": 0.296, "electronic_polarisability_Å3_per_formula_unit": 23.6, "electronic_permittivity_tensor": [[11.4, 0, 0], [0, 11.4, 0], [0, 0, 11.5]], "born_charges_e": [{"site": "In", "mean": 2.17, "tensor": [[2.18, 0, 0], [0, 2.18, 0], [0, 0, 2.15]]}, {"site": "Al", "mean": 1.91, "tensor": [[1.89, 0, 0], [0, 1.89, 0], [0, 0, 1.94]]}, {"site": "Sb1", "mean": -1.95, "tensor": [[-2.04, 0, 0], [0, -2.04, 0], [0, 0, -1.76]]}, {"site": "Sb2", "mean": -2.13, "tensor": [[-2.03, 0, 0], [0, -2.03, 0], [0, 0, -2.33]]}]}, "structure": {"cell": {"a": 4.48, "c": 21.959}, "sites": [["In", "3a", 0, 0, 0], ["Al", "3a", 0, 0, 0.4989], ["Sb", "3a", 0, 0, 0.1285], ["Sb", "3a", 0, 0, 0.6199]], "relaxed_in": "r²SCAN+rVV10", "starting_structure": "a calculated one from the Alexandria database"}, "ground_state": {"method": "r²SCAN+rVV10", "program": "dft", "energy_above_hull_meV_per_atom": 15, "magnetic_order": "none"}, "notes_on_the_results": {"notes": ["Where the gap without exact exchange is narrow or closed, as it is here, HSE06's electronic permittivity can be far off.", "The remaining notes are on the crystal's structure and ground state.", "The crystal lies 15 meV per atom above another structure of this formula, one from Alexandria in space group I-42d."]}, "run_times": {"this_property": ["HSE06 single point (4 atoms, 64 k-points): 10 s on 16 vCPUs (AMD EPYC).", "HSE06 DFPT permittivity and Born charges with their ground state (4 atoms, 64 k-points): 3.5 min on 16 vCPUs (AMD EPYC).", "HSE06 DFPT permittivity and Born charges with their ground state (4 atoms, 256 k-points, 2,048-point non-uniform k-mesh for the field's response in a reduced basis, 3×3×3 k-mesh for the exact exchange in that response): 4.8 min on 32 vCPUs (AMD EPYC).", "r²SCAN DFPT permittivity and Born charges with their ground state (4 atoms, 64 k-points): 40 s on 4 vCPUs (AMD EPYC).", "r²SCAN DFPT permittivity and Born charges with their ground state (4 atoms, 196 k-points, 9×9×9 k-mesh for the density and further k-points of its own for the field's response): 1.9 min on 4 vCPUs (AMD EPYC).", "Together these used 3.7 vCPU-hours."]}}